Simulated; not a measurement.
{"formula": "InGa3N4", "space_group": "Cm", "property": "second-order optical susceptibility", "method": {"name": "r²SCAN perturbation theory to third order, for the electrons at low frequency with the ions held", "program": "The DFT code for the response for the crystal's structure, with our own scripts for the figures over directions", "known_error": "In our tests on CdTe, ZnGeP₂, GaAs and ZnO, whose gaps in r²SCAN are under 1.5 eV, the largest entries were 1.2, 1.2, 1.35 and 3.2 times those measured with infrared light (ZnO's by Zu et al., arXiv:2304.14532), and a smaller entry was far rougher."}, "notes": ["The response has local fields but no excitons, and keeps r²SCAN's own gap, which is about 1.4 eV on its k-mesh, though a mesh can miss the band edges.", "d is half of χ⁽²⁾, in Voigt's notation with x along a, y along b and z normal to both. Symmetry, and Kleinman's at low frequency, gives the entries that aren't listed, and all change sign in the inverted crystal.", "A powder's d is Kurtz and Perry's root mean square over orientations, which ignores phase matching. The largest d is a size, without its sign.", "Miller's ratio is the powder's d over the cube of the mean linear susceptibility.", "The remaining notes are on the crystal's structure and ground state.", "The gap in r²SCAN is typically 20 to 30% too narrow, by our tests."], "structure": {"cell": {"a": 12.063, "b": 3.266, "c": 5.681, "beta": 117.8}, "sites": [["In", "2a", 0, 0, 0], ["Ga", "2a", 0.2459, 0, 0.5812], ["Ga", "2a", 0.4981, 0, 0.5038], ["Ga", "2a", 0.7542, 0, 0.0913], ["N", "2a", 0.1994, 0, 0.1997], ["N", "2a", 0.4265, 0, 0.7427], ["N", "2a", 0.6864, 0, 0.6925], ["N", "2a", 0.9374, 0, 0.2919]], "relaxed_in": "r²SCAN", "starting_structure": "an ordered model of a disordered alloy, made by putting other elements into a structure from the Materials Project or the Crystallography Open Database and relaxing it with the learned potential PET-OMat"}, "values": {"powder_d_pm_per_V": 3.28, "largest_d_with_pump_and_harmonic_polarised_alike_pm_per_V": 5.47, "light_polarised_for_that_d": "at θ = 59° from z and φ = 107° from x", "d_pm_per_V": {"d32": 4.49, "d11": 1.71, "d12": -1.68, "d31": 1.37, "d33": -1.16, "d13": -0.06}, "refractive_indices_for_light_polarised": {"along b": 2.434, "at θ = 38° from z and φ = 180° from x": 2.443, "at θ = 52° from z and φ = 0° from x": 2.482}, "miller_ratio_pm_per_V": 0.026}, "ground_state": {"method": "r²SCAN", "program": "dft", "energy_above_hull_meV_per_atom": 55, "magnetic_order": "none"}, "notes_on_the_results": {"notes": ["The structure was relaxed with older ones."]}, "run_times": {"this_property": ["r²SCAN DFPT Raman tensors and χ⁽²⁾ with their ground state (8 atoms, 196 k-points, further k-points of its own for the field's response): 6.7 min on 16 vCPUs (Intel Xeon)."]}}